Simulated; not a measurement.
{"formula": "CaCo2O4", "space_group": "Pnma", "property": "electronic permittivity and Born charges", "method": {"name": "HSE06 perturbation theory, with the ions held, on the structure from r²SCAN+U (U = 2.3 eV on Co)", "program": "dft", "known_error": "In our tests of HSE06 on 19 crystals without moments, the electronic permittivity was typically 2% from the measured one, and at worst 35% too low."}, "notes": ["The indices and the reflectance, at normal incidence, hold well below the gap and above the vibrations, and the polarisability is by Clausius and Mossotti's relation. A single permittivity is a mean over directions, and the single index and the reflectance follow from the mean electronic permittivity. The principal indices are listed lowest first, and the birefringence is their spread.", "Tensors have x along a and y in the plane of a and b, and a Born tensor is that of the atom at its site's listed position, with a row for each direction of the field. An element's sites are numbered in the structure's order.", "The structure's stability wasn't tested in HSE06.", "The remaining notes are on the crystal's structure and ground state.", "A real form can lie above another if it is made at high pressure or temperature. DFT can also misrank two forms, as r²SCAN puts rutile above anatase, and hcp Co above bcc.", "In a compound of low-spin Fe, Co or Ni without moments, the gap in r²SCAN+U can be too wide as well as too narrow."], "values": {"electronic_permittivity": 5.62, "refractive_index": 2.37, "principal_refractive_indices": [2.286, 2.369, 2.452], "birefringence": 0.166, "reflectance_below_the_gap": 0.165, "electronic_polarisability_Å3_per_formula_unit": 9.46, "electronic_permittivity_tensor": [[5.23, 0, 0], [0, 6.01, 0], [0, 0, 5.61]], "born_charges_e": [{"site": "Ca", "mean": 2.68, "tensor": [[2.97, 0, 0.01], [0, 2.28, 0], [0.09, 0, 2.8]]}, {"site": "Co1", "mean": 2.44, "tensor": [[1.81, 0, -0.4], [0, 2.82, 0], [-0.11, 0, 2.7]]}, {"site": "Co2", "mean": 2.39, "tensor": [[2.35, 0, -0.59], [0, 2.79, 0], [-0.39, 0, 2.02]]}, {"site": "O1", "mean": -1.89, "tensor": [[-1.69, 0, 0], [0, -2.15, 0], [-0.07, 0, -1.84]]}, {"site": "O2", "mean": -1.89, "tensor": [[-2.41, 0, -0.2], [0, -2.01, 0], [-0.13, 0, -1.27]]}, {"site": "O3", "mean": -1.89, "tensor": [[-1.71, 0, -0.02], [0, -2.08, 0], [0.01, 0, -1.87]]}, {"site": "O4", "mean": -1.84, "tensor": [[-1.32, 0, 0.22], [0, -1.65, 0], [0.5, 0, -2.54]]}]}, "structure": {"cell": {"a": 8.787, "b": 2.898, "c": 10.268}, "sites": [["Ca", "4c", 0.2386, 0.25, 0.1638], ["Co", "4c", 0.0559, 0.25, 0.3884], ["Co", "4c", 0.0839, 0.25, 0.9024], ["O", "4c", 0.0809, 0.25, 0.5719], ["O", "4c", 0.3023, 0.25, 0.8454], ["O", "4c", 0.3861, 0.25, 0.5238], ["O", "4c", 0.4688, 0.25, 0.2878]], "relaxed_in": "r²SCAN+U (U = 2.3 eV on Co)", "starting_structure": "a calculated one from the Materials Project"}, "ground_state": {"method": "r²SCAN+U", "program": "dft", "energy_above_hull_meV_per_atom": 39, "magnetic_order": "none"}, "notes_on_the_results": {"notes": ["The remaining notes are on the crystal's structure and ground state.", "The crystal lies 39 meV per atom above another structure of this formula, one from the Materials Project in space group Pmmn."]}, "run_times": {"this_property": ["HSE06 single point (28 atoms, 20 k-points): 25 s on 16 vCPUs (AMD EPYC).", "HSE06 DFPT permittivity and Born charges with their ground state (28 atoms, 20 k-points, further k-points of its own for the field's response): 1.9 min on 16 vCPUs (AMD EPYC).", "Together these used 37 vCPU-minutes."]}}